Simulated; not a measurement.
{"formula": "NdSeF", "space_group": "P4/nmm", "property": "electric field gradients and quadrupole couplings", "method": {"name": "r²SCAN", "program": "our DFT code", "known_error": "In our tests on 74 crystals, 83 quadrupole couplings of various elements lay typically 10% from the measured ones, and within 25% four times in five, though small ones can be far off."}, "notes": ["The gradients are for atoms at rest. Vzz is the tensor's principal value of largest size.", "The remaining notes are on the crystal's structure and ground state.", "Nd is calculated as trivalent, with its 4f electrons held in the core, so their moment and levels are left out. Its PAW file is pslibrary's, regenerated with an added f projector that was set by agreement with VASP.", "The gap in r²SCAN is typically 20 to 30% too narrow, by our tests."], "caution": "The crystal's structure or ground state is in some doubt; see the notes after the results.", "values": {"sites": {"Nd": {"Vzz_1e21_V_per_m2": null}, "Se": {"Vzz_1e21_V_per_m2": -4.54, "asymmetry": 0.0}, "F": {"Vzz_1e21_V_per_m2": 0.46, "asymmetry": 0.0, "Vzz_axis": "along c"}}}, "structure": {"origin_choice": 2, "cell": {"a": 4.042, "c": 7.156}, "sites": [["Nd", "2c", 0.25, 0.25, 0.2168], ["Se", "2c", 0.25, 0.25, 0.6474], ["F", "2a", 0.75, 0.25, 0]], "relaxed_in": "r²SCAN", "starting_structure": "a calculated one from the Materials Project"}, "ground_state": {"method": "r²SCAN", "program": "our DFT code", "energy_above_hull_meV_per_atom": 0, "magnetic_order_without_4f_moments": "none"}, "notes_on_the_results": {"notes": ["In 10²¹ V/m², Vzz comes out as +5.05 (asymmetry 0.00) at Nd. That isn't given as a value, since the 4f electrons are frozen as a round shell, which leaves out their own gradient.", "By Löwdin's projections, F's p orbital along the axis of Vzz holds 1.86 electrons, and the two across it 1.88 each on average. These counts move charge from anions to cations, so they compare only between sites with like neighbours, and to about 0.03 electron. In our tests an imbalance of under 0.2 electron followed the gradient poorly.", "The remaining notes are on the crystal's structure and ground state.", "Only estimates put some other structures of this formula higher, so one may still be lower. They rest partly on a stored DFT result in VASP's r²SCAN+rVV10, shifted by a fit to the scale of our DFT code's r²SCAN, and partly on a structure that a learned potential relaxed, and DFT didn't."]}, "run_times": {"this_property": ["Our DFT code, r²SCAN single point with electric field gradients (6 atoms, 384 k-points): 8 s on 4 vCPUs (AMD EPYC).", "Our DFT code, r²SCAN single point (6 atoms, 384 k-points): 10 s on 4 vCPUs (AMD EPYC).", "Together these used 72 vCPU-seconds."]}}